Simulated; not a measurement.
{"formula": "K3NpMo2O10", "space_group": "P-1", "property": "a calculation that gave no result", "of": {"calculation": "the dielectric response"}, "method": {"name": "the dielectric response, for the crystal as relaxed in r²SCAN", "program": "dft"}, "notes": ["Perturbation theory here doesn't take r²SCAN with spin. So this calculation moves atoms for the vibrations and the Born charges, and takes the electronic permittivity from HSE06, or failing that from PBEsol. It also repeats the whole in PBEsol, for comparison.", "The remaining notes are on the crystal's structure and ground state.", "A partly filled 5f shell has several states in r²SCAN, and a calculation can end in one that is up to 0.1 eV per atom above the lowest, with another gap and another ranking of the magnetic orders.", "The ground state's moments on neptunium are the spins alone, without the orbital moments that spin–orbit coupling brings. The real moments on neptunium, and their order, may be quite different, or they may vanish.", "r²SCAN puts the filled 5f levels of neptunium too high and the empty ones too low, so the real gap may be much wider than r²SCAN's, as it was by 1.5 to 2 eV in our tests of three dioxides.", "With spin–orbit coupling a gap in r²SCAN is usually too narrow, so it needn't be nearer the real one than the gap without.", "r²SCAN can choose the wrong magnetic order, or give one to a crystal that really has none."], "caution": "The crystal's structure or ground state is in some doubt; see the notes after the results.", "structure": {"cell": {"a": 7.391, "b": 7.904, "c": 10.304, "alpha": 91.33, "beta": 94.51, "gamma": 109.4}, "sites": [["K", "2i", 0.212, 0.3409, 0.2311], ["K", "2i", 0.268, 0.6218, 0.5954], ["K", "2i", 0.2809, 0.1178, 0.9299], ["Np", "2i", 0.1421, 0.797, 0.2614], ["Mo", "2i", 0.2505, 0.6108, 0.938], ["Mo", "2i", 0.3026, 0.1284, 0.5738], ["O", "2i", 0.0864, 0.383, 0.9229], ["O", "2i", 0.0984, 0.5865, 0.3465], ["O", "2i", 0.1725, 0.1927, 0.6936], ["O", "2i", 0.165, 0.7572, 0.846], ["O", "2i", 0.167, 0.9219, 0.4888], ["O", "2i", 0.1727, 1.0008, 0.171], ["O", "2i", 0.3186, 0.6932, 0.104], ["O", "2i", 0.3664, 0.2993, 0.4643], ["O", "2i", 0.4615, 0.6143, 0.8717], ["O", "2i", 0.4855, 0.8951, 0.3479]], "relaxed_in": "r²SCAN", "starting_structure": "a calculated one from the Materials Project"}, "ground_state": {"method": "r²SCAN", "program": "dft", "energy_above_hull_meV_per_atom": 0, "magnetic_order": "antiferromagnetic", "kind_of_order_is_decided_in_this_method": false}, "notes_on_the_results": {"notes": ["It was stopped before it finished.", "The remaining notes are on the crystal's structure and ground state.", "The magnetic order is undecided, since the lowest states are too close to rank with confidence."]}, "run_times": {"this_calculation": ["r²SCAN finite-difference Γ-point phonons with their ground state, unfinished (32 atoms, 36 k-points, spin-polarised): 5.1 h on 16 vCPUs (Intel Xeon)."]}}